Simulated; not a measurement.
{"formula": "TiNb2C2", "space_group": "C2/c", "property": "Bader charges", "method": {"name": "r²SCAN, with Bader's analysis of the density", "program": "our DFT code", "known_error": "In our tests on over 100 crystals, our DFT code's and VASP's mean charges of an element differed by 0.01 e in the median, and by about 0.3 e at most, in perchlorates, where our DFT code's match a calculation with all the electrons."}, "notes": ["Sites are numbered by element in the order of the structure's list, and are given only where an element's atoms differ by 0.05 e or more.", "A Bader charge is not an oxidation state: in a salt it's usually smaller, and in an alloy it also counts how the atoms share the space.", "Our own script averages the atoms' charges, and gives any maximum of the density on a bond between two like atoms of a non-metal or metalloid to those atoms.", "Electrons between the atoms, as in an electride, count as an atom's unless the density has a maximum there."], "structure": {"cell": {"a": 5.373, "b": 9.43, "c": 5.378, "beta": 109.03}, "sites": [["Ti", "4e", 0, 0.0684, 0.25], ["Nb", "4e", 0, 0.4308, 0.25], ["Nb", "4e", 0, 0.7517, 0.25], ["C", "8f", 0.2457, 0.0829, 0.0015]], "relaxed_in": "r²SCAN", "starting_structure": "a calculated one from the Alexandria database"}, "values": {"mean_charges_e": {"Ti": 1.51, "Nb": 1.23, "C": -1.98}, "charges_of_unlike_sites_e": {"Nb1": 1.3, "Nb2": 1.16}, "mean_basin_volumes_Å3": {"Ti": 9.9, "Nb": 15.1, "C": 12.2}}, "ground_state": {"method": "r²SCAN", "program": "our DFT code", "energy_above_hull_meV_per_atom": 53, "magnetic_order": "none"}, "run_times": {"this_property": ["Our DFT code, r²SCAN single point with Bader charges (10 atoms, 9×9×9 k-mesh): 14 s on 16 vCPUs (AMD EPYC)."]}}